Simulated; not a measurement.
{"formula": "Sc3MgGa2", "space_group": "P4/mmm", "property": "orbital make-up of the electronic states", "method": {"name": "r²SCAN, with Löwdin's projections of the states", "program": "our DFT code", "known_error": "In our tests on 61 crystals, our DFT code and VASP agreed within 0.05 eV on a centre and 1 point on a share nine times in ten, but another choice of orbitals often changes a share by 10 to 60% of itself, and typically moves a centre by 0.1 eV, or by 0.3 for an early metal's d and 0.7 for a metal's p."}, "notes": ["Our DFT code projects the states on free atoms' orbitals, made orthogonal by Löwdin's method, and our own script averages over energy, so counts and shares are approximate.", "A shell's centre is the mean energy of the middle 80% of its filled states, over all its element's atoms, and its marks are the means around their 10% and 90% points. Its count includes its share of the bonds, so a formally empty shell has one too.", "Energies are from the Fermi level, and states are counted down to −17 eV. A shell may have gaps between its marks, so its centre is a mean and needn't be a level. Weight in a distant band can pull a mark far out, and the centre too.", "Densities of states are of both spins, and are converged to about 5%, except beside narrow peaks and in dips. Those at the Fermi level are averaged over about 0.1 eV, so beside a steep edge they take in its tail.", "The rest of the states lies in shells that aren't named, such as most elements' outer s, or in no orbital, as between the atoms. Most metals' empty p shells aren't projected on, so their neighbours' counts and shares take in part of that weight.", "The d shell of Sc is wide enough to take in part of the neighbours' states, so its weight in the filled states and at the Fermi level can be too high."], "values": {"filled_shells": {"Sc 3d": {"electrons_per_atom": 2.0, "centre_eV": -1.54, "lower_mark_eV": -4.7, "upper_mark_eV": -0.2}, "Ga 4s": {"electrons_per_atom": 1.3, "centre_eV": -6.67, "lower_mark_eV": -8.3, "upper_mark_eV": -3.7}, "Ga 4p": {"electrons_per_atom": 2.5, "centre_eV": -2.49, "lower_mark_eV": -5.7, "upper_mark_eV": -0.8}}, "states_at_the_fermi_level_per_eV_per_atom": 0.56, "mean_states_per_eV_per_atom_in_ranges_from_the_fermi_level": {"−1.5 to 0 eV": 0.6, "−0.3 to 0 eV": 0.61, "0 to 0.3 eV": 0.57, "0 to 1.5 eV": 1.03}, "shares_at_the_fermi_level_percent": {"Sc 3d": 79, "Ga 4p": 10, "the rest": 11}, "states_at_the_fermi_level_per_eV_per_atom_of_its_element": {"Sc 3d": 0.88, "Ga 4s": 0.006, "Ga 4p": 0.16}}, "structure": {"cell": {"a": 3.424, "c": 10.213}, "sites": [["Sc", "1a", 0, 0, 0], ["Sc", "2g", 0, 0, 0.3163], ["Mg", "1d", 0.5, 0.5, 0.5], ["Ga", "2h", 0.5, 0.5, 0.1633]], "relaxed_in": "r²SCAN", "starting_structure": "a calculated one from the Alexandria database"}, "ground_state": {"method": "r²SCAN", "program": "our DFT code", "energy_above_hull_meV_per_atom": 84, "magnetic_order": "none"}, "notes_on_the_results": {"notes": ["Within 1.5 eV of the Fermi level the density of states, per eV and atom and averaged over about 0.1 eV, is highest (1.48) at +0.80 eV. Within 1.5 eV of the Fermi level it is lowest (0.52) at −1.00 eV."]}, "run_times": {"this_property": ["Our DFT code, r²SCAN single point with density of states, 2 runs (6 atoms, 2,527-point k-mesh for the density of states, spin-polarised): 16 s (400 k-points) and 44 s (1,536 k-points) on 16 vCPUs (AMD EPYC)."]}}